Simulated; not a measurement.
{"formula": "TiCu6Zn5", "space_group": "Cmmm", "property": "relaxed structure and formation energy", "method": {"name": "r²SCAN", "program": "dft", "known_error": "On alloys and other crystals with few anions or none in our tests, it missed measured formation enthalpies by 0.05 eV per atom and volumes by 1.5% on average. Its competing phases and elements may have used any of our builds. Put on one zero, their energies agreed within 0.13 meV per atom in nine of ten, but about one magnetic run in fifty ended in another state."}, "notes": ["A learned potential took the relaxation's first steps, and DFT finished it. No distortion of lower symmetry was looked for, except any that an order of spins or orbitals brings, so the crystal may be unstable against one.", "The hull is built from a list of measured and predicted phases of these elements, in the same method. Most of those were relaxed by a learned potential and then loosely by DFT, which in a few left the potential's cell as it was.", "In our tests the cohesive energies of 22 transition metals missed by 0.4 eV per atom on average, and a compound carries its elements' errors in proportion.", "The states at the Fermi level are averaged over about 0.1 eV.", "A label such as Cu1 counts that element's sites, in the structure's order.", "The formation energy is relative to ω-Ti (lower in r²SCAN than its usual form), fcc Cu and hcp Zn.", "Our list of phases has no other structure of this formula, so none was compared."], "structure": {"cell": {"a": 4.204, "b": 12.516, "c": 5.802}, "sites": [["Ti", "2a", 0, 0, 0], ["Cu", "4l", 0, 0.5, 0.2518], ["Cu", "8n", 0, 0.1709, 0.2548], ["Zn", "2d", 0, 0, 0.5], ["Zn", "4i", 0, 0.3357, 0], ["Zn", "4j", 0, 0.3382, 0.5]], "relaxed_in": "r²SCAN", "before_relaxation": {"source": "a calculated one from the Alexandria database", "space_group": "P2/m", "cell": {"a": 4.246, "b": 5.938, "c": 6.621, "beta": 107.22}, "sites": [["Ti", "1a", 0, 0, 0], ["Cu", "2j", 0.5, 0.2547, 0], ["Cu", "4o", 0.1615, 0.2527, 0.3406], ["Zn", "1b", 0, 0.5, 0], ["Zn", "2m", 0.3457, 0, 0.6745], ["Zn", "2n", 0.3447, 0.5, 0.6734]]}}, "values": {"formation_energy_eV_per_atom": -0.096, "energy_above_hull_meV_per_atom": 42, "cohesive_energy_eV_per_atom": 3.05, "band_gap_eV": 0.0, "states_at_fermi_level_per_eV_per_atom": 0.3, "unenhanced_sommerfeld_coefficient_mJ_per_K2_per_mol_of_atoms": 0.7, "density_g_per_cm3": 8.22, "volume_Å3_per_atom": 12.72, "magnetic_order": "none", "dimensions_of_bonding": 3, "is_polar": false, "nearest_neighbours_Å": {"Cu–Zn": 2.48, "Ti–Cu": 2.56}, "neighbours": {"Ti": "8 Cu (4 at 2.56 and 4 at 2.60 Å) and 6 Zn (2 at 2.90 and 4 at 2.94 Å)", "Cu1": "6 Zn (2 at 2.48, 2 at 2.52 and 2 at 2.55 Å), 2 Ti at 2.56 Å and 6 Cu (1 at 2.88, 1 at 2.92 and 4 at 3.00 Å)", "Cu2": "7 Zn (1 at 2.53, 3 at 2.54 and 3 at 2.57 Å), 1 Ti at 2.60 Å and 6 Cu at 2.85 to 3.00 Å", "Zn1": "8 Cu (4 at 2.55 and 4 at 2.57 Å), 2 Ti at 2.90 Å and 4 Zn at 2.92 Å", "Zn2": "8 Cu (2 at 2.52, 2 at 2.54 and 4 at 2.57 Å), 2 Zn at 2.90 Å and 2 Ti at 2.94 Å", "Zn3": "8 Cu (2 at 2.48, 2 at 2.53 and 4 at 2.54 Å) and 4 Zn (2 at 2.90 and 2 at 2.92 Å)"}, "lowest_mixture_of_other_formulas": [{"formula": "Cu3Zn", "space_group": "Pm-3m", "share_of_atoms": 0.579, "formation_energy_eV_per_atom": -0.076, "structure_is_by_analogy": true}, {"formula": "TiZn2", "space_group": "P6_3/mmc", "share_of_atoms": 0.25, "formation_energy_eV_per_atom": -0.29, "structure_is_from": "the Materials Project"}, {"formula": "Cu5Zn8", "space_group": "I-43m", "share_of_atoms": 0.171, "formation_energy_eV_per_atom": -0.126, "structure_is_from": "the Materials Project"}], "energy_above_that_mixture_meV_per_atom": 42}, "notes_on_the_results": {"notes": ["The crystal's relaxation began in space group P2/m with 12 atoms in the primitive cell, and ended within 0.03 Å of the higher symmetry of space group Cmmm.", "No lower state came from starting with parallel or opposed spins."]}, "run_times": {"relaxation_and_ground_state": ["The learned potential PET-MAD, first guess at the structure, which DFT may not use (12 atoms): 11 s on 4 vCPUs (Intel Xeon).", "r²SCAN single point, 2 runs (12 atoms): 16 s (192 k-points, light settings) and 31 s (60 k-points, spin-polarised) on 4 vCPUs (Intel Xeon).", "r²SCAN single point, 7 runs (spin-polarised, light settings): from 9 s (12 atoms, 192 k-points) to 28 s (24 atoms, 96 k-points) on 16 vCPUs, summing to 2.0 min.", "r²SCAN relaxation, 2 runs (12 atoms): 18 s (576 k-points, 4 steps) and 32 s (270 k-points, 12 steps) on 16 vCPUs (AMD EPYC).", "r²SCAN single point with band energies (12 atoms, 320 k-points, bands at 416 k-points): 53 s on 16 vCPUs (Intel Xeon).", "Together these used 64 vCPU-minutes."]}}